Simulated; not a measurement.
{"formula": "BaCa4Zn2", "space_group": "Cmmm", "property": "electric field gradients and quadrupole couplings", "method": {"name": "r²SCAN", "program": "dft", "known_error": "In our tests on 74 crystals, 83 quadrupole couplings of various elements lay typically 10% from the measured ones, and within 25% four times in five, though small ones can be far off."}, "notes": ["The gradients are for atoms at rest. Vzz is the tensor's principal value of largest size. A coupling is the size of eQVzz/h, for the isotope's tabulated quadrupole moment Q (Stone, IAEA, INDC(NDS)-0833, 2021). A site's number counts its element's sites in the structure's order."], "caution": "Some of these results are doubtful; see the notes after them.", "values": {"sites": {"Ba": {"Vzz_1e21_V_per_m2": 8.62, "asymmetry": 0.0, "isotope": "137Ba", "quadrupole_coupling_size_MHz": 49.2, "highest_NQR_line_MHz": 24.6}, "Ca1": {"Vzz_1e21_V_per_m2": -1.29, "asymmetry": 0.05, "isotope": "43Ca", "quadrupole_coupling_size_MHz": 1.27, "highest_NQR_line_MHz": 0.273}, "Ca2": {"Vzz_1e21_V_per_m2": -1.51, "asymmetry": 0.4, "isotope": "43Ca", "quadrupole_coupling_size_MHz": 1.49, "highest_NQR_line_MHz": 0.315}, "Zn": {"Vzz_1e21_V_per_m2": -1.11, "asymmetry": 0.07, "Vzz_axis": "along b (towards a neighbouring Zn)", "isotope": "67Zn", "quadrupole_coupling_size_MHz": 3.26, "highest_NQR_line_MHz": 0.978}}}, "structure": {"cell": {"a": 5.281, "b": 17.987, "c": 5.281}, "sites": [["Ba", "2a", 0, 0, 0], ["Ca", "4i", 0, 0.3314, 0], ["Ca", "4j", 0, 0.1676, 0.5], ["Zn", "4j", 0, 0.4324, 0.5]], "relaxed_in": "r²SCAN", "starting_structure": "a calculated one from the Alexandria database"}, "ground_state": {"method": "r²SCAN", "program": "dft", "energy_above_hull_meV_per_atom": 81, "magnetic_order": "none"}, "notes_on_the_results": {"notes": ["At Ba, Ca1 and Ca2, a coarser mesh of k-points may change the gradient by up to a quarter, or by 0.04 × 10²¹ V/m² where it is small."]}, "run_times": {"this_property": ["r²SCAN single point with electric field gradients, 2 runs (7 atoms): 8 s (768 k-points) and 18 s (1,728 k-points) on 16 vCPUs (AMD EPYC)."]}}